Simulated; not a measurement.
{"formula": "C16H16N2O10Zn", "space_group": "P1", "property": "Seebeck coefficient against doping and temperature", "of": {"carriers": "holes"}, "method": {"name": "Boltzmann equation at a constant relaxation time, on r²SCAN's bands with spin–orbit coupling and without rVV10", "program": "The DFT code and BoltzTraP2 26.3.1", "known_error": "In our only tests with gaps over 1 eV in r²SCAN, on three oxides and TiCoSb, whose gaps reach 2.2 eV, it fell short of all 14 measured coefficients, typically by a third. Our checks add no k-points between the lines that a note describes, so a value can occasionally be off by several times what they show, above all where many bands cross near an edge, as in a supercell."}, "notes": ["Each mass is that of one parabolic band with as many holes and the same conductivity or Seebeck coefficient.", "The values without an axis are for grains of all orientations side by side. In so low a symmetry the axes are the conductivity's principal ones, which are found anew at each doping and temperature.", "While one sign of carrier conducts, the coefficient depends on how the relaxation time changes with energy, and not on its length. The second set of values has scattering in proportion to the density of states, which in doped crystals missed measurements by more, nearly always falling short, and sometimes had the wrong sign.", "Doping only moves the Fermi level in the static crystal's bands, which is crude at 10²¹ per cm³. Phonon drag and polarons are left out, and whether the crystal can be so doped or so heated isn't calculated.", "The remaining notes are on the crystal's structure and ground state.", "The gap in r²SCAN+rVV10 is typically 20 to 30% too narrow, by our tests."], "caution": "Some of these results are doubtful; see the notes after them.", "structure": {"cell": {"a": 6.741, "b": 7.72, "c": 8.328, "alpha": 104.23, "beta": 93.31, "gamma": 101.32}, "sites": [["N", "1a", -0.0074, -0.0026, -0.0053], ["N", "1a", 0.3099, 0.2942, 0.6611], ["H", "1a", 0.1369, 0.3373, 0.4666], ["H", "1a", 0.2247, 0.216, 0.1193], ["H", "1a", 0.3117, 0.9014, 0.7619], ["H", "1a", 0.2865, 0.5647, 0.7504], ["H", "1a", 0.4383, 1.0113, 0.1988], ["H", "1a", 0.4726, 0.2395, 0.8538], ["H", "1a", 0.5165, 0.5106, 0.8227], ["H", "1a", 0.6167, 0.9165, 0.5047], ["H", "1a", 0.6778, 0.0407, 0.3855], ["H", "1a", 0.7496, 0.0439, 0.8569], ["H", "1a", 0.7708, 0.7724, 0.869], ["H", "1a", 0.7503, 0.2465, 0.6227], ["H", "1a", 0.8795, 0.4412, 0.6358], ["H", "1a", 0.9679, 0.2241, 0.9039], ["H", "1a", 0.9605, 0.5505, 0.9451], ["H", "1a", 0.976, 0.0059, 0.357], ["Zn", "1a", 0.6516, 0.5299, 0.2674], ["C", "1a", 0.0234, 0.7298, 0.4905], ["C", "1a", 0.0247, 0.6961, -0.0135], ["C", "1a", 0.0838, 0.052, 0.4673], ["C", "1a", 0.1305, 0.929, 0.5522], ["C", "1a", 0.173, 0.2349, 0.5245], ["C", "1a", 0.1762, 0.068, 0.0852], ["C", "1a", 0.2161, 0.7645, 0.0766], ["C", "1a", 0.2698, 0.9945, 0.6945], ["C", "1a", 0.2918, 0.9532, 0.1259], ["C", "1a", 0.3362, 0.6326, 0.1186], ["C", "1a", 0.3598, 0.1783, 0.7462], ["C", "1a", 0.4053, 0.4893, 0.7158], ["C", "1a", 0.5116, 0.5645, 0.5817], ["C", "1a", 0.7878, 0.2244, 0.1073], ["C", "1a", 0.8726, 0.1227, 0.9536], ["C", "1a", 0.9161, 0.8155, 0.9454], ["O", "1a", 0.047, 0.6253, 0.578], ["O", "1a", 0.2516, 0.4687, 0.0867], ["O", "1a", 0.5055, 0.4528, 0.4405], ["O", "1a", 0.5201, 0.7029, 0.183], ["O", "1a", 0.5927, 0.7302, 0.6241], ["O", "1a", 0.616, 0.0363, 0.4866], ["O", "1a", 0.6866, 0.338, 0.0755], ["O", "1a", 0.8201, 0.1941, 0.2439], ["O", "1a", 0.8188, 0.3617, 0.7025], ["O", "1a", 0.916, 0.6907, 0.3506]], "relaxed_in": "r²SCAN+rVV10", "starting_structure": "a measured one from the Crystallography Open Database"}, "values": {"net_doping_per_cm3": [1e+18, 1e+19, 1e+20, 1e+21], "seebeck_coefficient_microvolt_per_K": {"300 K": [743, 544, 345, 144], "600 K": [802, 604, 406, 208], "900 K": [839, 641, 442, 244]}, "seebeck_coefficient_with_scattering_by_density_of_states_microvolt_per_K": {"300 K": [728, 530, 331, 133], "600 K": [797, 598, 400, 204], "900 K": [837, 638, 440, 243]}, "seebeck_coefficient_by_axis_microvolt_per_K": {"best conducting": {"300 K": [737, 539, 340, 136], "600 K": [784, 586, 387, 186], "900 K": [816, 618, 419, 219]}, "second": {"300 K": [749, 551, 352, 154], "600 K": [813, 615, 417, 220], "900 K": [854, 656, 458, 262]}, "third": {"300 K": [779, 581, 384, 205], "600 K": [886, 688, 489, 293], "900 K": [901, 702, 504, 303]}}, "conductivity_over_relaxation_time_1e18_per_ohm_m_s": {"300 K": [0.0015, 0.015, 0.14, 1.2], "600 K": [0.00075, 0.0075, 0.074, 0.67], "900 K": [0.00051, 0.0051, 0.051, 0.47]}, "conductivity_over_relaxation_time_by_axis_1e18_per_ohm_m_s": {"best conducting": {"300 K": [0.0031, 0.031, 0.3, 2.5], "600 K": [0.0014, 0.014, 0.14, 1.2], "900 K": [0.00088, 0.0088, 0.087, 0.79]}, "second": {"300 K": [0.0011, 0.011, 0.11, 0.91], "600 K": [0.0006, 0.006, 0.059, 0.54], "900 K": [0.00043, 0.0043, 0.043, 0.41]}, "third": {"300 K": [0.00026, 0.0026, 0.026, 0.22], "600 K": [0.00023, 0.0023, 0.023, 0.23], "900 K": [0.00023, 0.0023, 0.022, 0.22]}}, "fermi_level_below_the_valence_band_top_eV": {"300 K": [-0.18, -0.12, -0.06, 0.0], "600 K": [-0.42, -0.3, -0.18, -0.05], "900 K": [-0.66, -0.48, -0.3, -0.12]}, "conductivity_mass_in_electron_masses": {"300 K": [19, 19, 19, 23], "600 K": [37, 38, 38, 42], "900 K": [55, 55, 55, 60]}, "seebeck_mass_in_electron_masses": {"300 K": [6.9, 6.9, 6.8, 5.8], "600 K": [5.5, 5.5, 5.4, 5.1], "900 K": [4.8, 4.8, 4.8, 4.7]}, "highest_power_factor_over_relaxation_time_1e10_W_per_m_K2_s": {"300 K": 2.8, "600 K": 2.9, "900 K": 2.8}, "doping_at_that_power_factor_per_cm3": {"300 K": 5e+20, "600 K": 1e+21, "900 K": 1e+21}, "seebeck_coefficient_at_that_power_factor_microvolt_per_K": {"300 K": 199, "600 K": 208, "900 K": 244}, "gap_of_these_bands_eV": 2.9}, "ground_state": {"method": "r²SCAN+rVV10", "program": "dft", "energy_above_hull_meV_per_atom": 187, "magnetic_order": "none"}, "notes_on_the_results": {"notes": ["The holes are so heavy that they may hop rather than move in bands, which the calculation assumes.", "The bands have a gap of 2.90 eV, against a gap of 2.90 eV without spin–orbit coupling.", "Within 0.3 eV of their top, the valence bands have maxima at the zone-boundary point k = (0.5, 0, 0) (one valley), at Γ (one valley, 0.07 eV lower), at the zone-boundary point k = (0.5, 0, −0.5) (one valley, 0.11 eV lower), at the zone-boundary point k = (0.5, 0, 0) (one valley, 0.21 eV lower) and further off at other points. Here k is in the reciprocal axes of the conventional cell. Valleys with a barrier of under 15 meV between them count as one. Where two bands cross, the interpolation can make the crossing look like a valley.", "The sums count the calculated bands' states within 1.2 eV of the band edges, with BoltzTraP2's limit on the Fermi function's argument (fd._FD_XMAX) set to 60. For the second set, our script finds the mean squared velocity at each energy in bins of 0.005 meV, on up to eight randomly shifted k-meshes.", "BoltzTraP2 interpolated the bands from 324 k-points that symmetry leaves distinct, and misses further points near the edges by about 1 meV. The crystal's lattice planes lie up to 8.0 Å apart, so each k-point near a band edge was put on a line of 16 across the zone, at right angles to those planes. As a check, the sums were repeated with lines of half as many, and with a Fourier series that is smoother from one line to the next, each time with other random shifts. That changes the given tables of Seebeck coefficients and conductivities by 2% or less, with a coefficient's size taken as at least 86 μV/K and at most 500.", "The highest power factor is sought among the dopings of 10¹⁷ to 10²¹ per cm³ that give the coefficient the carriers' own sign, and leave the Fermi level within 0.5 eV of the gap. At 600 and 900 K it is still rising at one of those limits."]}, "run_times": {"this_property": ["r²SCAN single point, 2 runs (45 atoms): 14 s (30 k-points) and 26 s (96 k-points) on 16 vCPUs (AMD EPYC).", "r²SCAN single point with band energies, 3 runs (45 atoms, 30 k-points): from 16 s (bands at 15 k-points) to 40 s (bands at 105 k-points) on 16 vCPUs (AMD EPYC), summing to 78 s.", "r²SCAN+SOC single point with band energies, 2 runs (45 atoms, 30 k-points): 43 s (bands at 50 k-points) and 69 s (bands at 54 k-points) on 16 vCPUs (AMD EPYC).", "r²SCAN+SOC single point with band energies, 2 runs (45 atoms, 30 k-points, bands at 127 k-points): 5.5 to 5.9 min each on 16 vCPUs (Intel Xeon).", "BoltzTraP2, band interpolation and Boltzmann transport, 3 runs (45 atoms, 32 bands): from 24 s (164 irreducible k-points) to 32 s (324 irreducible k-points) on 4 vCPUs (Intel Xeon), summing to 83 s.", "BoltzTraP2, band interpolation and search for valleys (45 atoms, 32 bands, 76 irreducible k-points): 2 s on 4 vCPUs (AMD EPYC).", "Together these used 4.2 vCPU-hours."]}}